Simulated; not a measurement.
{"formula": "GeO", "space_group": "Pmn2_1", "property": "relaxed structure and formation energy", "method": {"name": "r²SCAN+rVV10", "program": "dft", "known_error": "On layered crystals in our tests, it missed measured formation enthalpies by 0.08 eV per atom and volumes by 1.9% on average. Its competing phases and elements may have used any of our builds. Put on one zero, their energies agreed within 0.13 meV per atom in nine of ten, but about one magnetic run in fifty ended in another state."}, "notes": ["A learned potential took the relaxation's first steps, and DFT finished it. No distortion of lower symmetry was looked for, except any that an order of spins or orbitals brings, so the crystal may be unstable against one.", "The hull is built from a list of measured and predicted phases of these elements, in the same method. Most of those were relaxed by a learned potential and then loosely by DFT, which in a few left the potential's cell as it was.", "The formation energy is relative to diamond Ge and O₂ molecules.", "The gap in r²SCAN+rVV10 is typically 20 to 30% too narrow, by our tests."], "values": {"formation_energy_eV_per_atom": -1.215, "energy_above_hull_meV_per_atom": 212, "cohesive_energy_eV_per_atom": 4.67, "band_gap_eV": 1.23, "gap_is_direct": false, "least_direct_gap_eV": 2.08, "density_g_per_cm3": 4.8, "volume_Å3_per_atom": 15.32, "magnetic_order": "none", "dimensions_of_bonding": 2, "is_polar": true, "nearest_neighbours_Å": {"Ge–O": 1.92}, "neighbours": {"Ge": "3 O (1 at 1.92 and 2 at 1.93 Å) [GeO₃ trigonal pyramid]", "O": "3 Ge (1 at 1.92 and 2 at 1.93 Å)"}, "shortest_distances_of_other_pairs_Å": {"Ge–Ge": 2.96}, "lowest_mixture_of_other_formulas": [{"formula": "GeO2", "space_group": "P4_2/mnm", "share_of_atoms": 0.75, "formation_energy_eV_per_atom": -1.903, "structure_is_from": "the Materials Project"}, {"formula": "Ge", "share_of_atoms": 0.25}], "energy_above_that_mixture_meV_per_atom": 212}, "measured": ["Measured on GeO (phase not stated): formation enthalpy -62.6 kcal/mol (298.15 K, brown form).", "Measured on GeO (phase not stated): formation enthalpy -262 kJ/mol (298 K)."], "structure": {"cell": {"a": 2.962, "b": 4.49, "c": 4.608}, "sites": [["Ge", "2a", 0, 0.2353, 0], ["O", "2a", 0, 0.988, 0.3402]], "relaxed_in": "r²SCAN+rVV10", "before_relaxation": {"source": "a calculated one from the Alexandria database", "space_group": "Pmn2_1", "cell": {"a": 3.017, "b": 4.929, "c": 4.762}, "sites": [["Ge", "2a", 0, 0.2189, 0], ["O", "2a", 0, 0.9716, 0.3216]]}}, "notes_on_the_results": {"notes": ["Through its 3 O, Ge shares corners with 6 Ge (Ge–O–Ge 100 to 128°).", "The strongest bonds, judged by their lengths, form layers, and the shortest contact between those is Ge–Ge at 3.63 Å.", "Another structure of this formula, one built by analogy with a form of PbO, in space group Pca2_1, lies 42 meV per atom below the crystal. That structure has a formation energy of −1.257 eV per atom and 15.8 Å³ per atom, and is listed with 8 atoms in its primitive cell. On its own mesh of k-points, that structure's gap is 2.2 eV in r²SCAN+rVV10.", "No moments survive from a start with parallel spins.", "The band gap is indirect, from a point near k = (0.24, 0, 0) to a point near k = (0.5, 0.15, 0.36). The least direct gap lies at Γ. Here k is in the reciprocal axes of the conventional cell."]}, "run_times": {"relaxation_and_ground_state": ["The learned potential PET-MAD, first guess at the structure, which DFT may not use (4 atoms): 16 s on 4 vCPUs (Intel Xeon).", "r²SCAN+rVV10 single point (4 atoms, 128 k-points, spin-polarised): 6 s on 4 vCPUs (AMD EPYC).", "r²SCAN+rVV10 relaxation, 3 runs (4 atoms): from 10 s (128 k-points, 10 steps) to 16 s (616 k-points, 4 steps) on 4 vCPUs (AMD EPYC), summing to 37 s.", "r²SCAN+rVV10 single point with band energies, 3 runs (4 atoms, 144 k-points): from 4 s (bands at 31 k-points) to 10 s (bands at 178 k-points) on 4 vCPUs (AMD EPYC), summing to 20 s.", "Together these used 5.3 vCPU-minutes."]}}